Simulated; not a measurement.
{"formula": "AgScV2O7", "space_group": "C2", "property": "refractive index and optical absorption", "method": {"name": "r²SCAN by independent particles, moved to HSE06's gap, without excitons, local fields, phonons or spin–orbit coupling", "program": "dft", "known_error": "In our tests on 54 crystals with direct gaps over 1.2 eV, it missed the refractive index measured below the gap by 3% on average, while Abbe numbers were about a quarter too high, and absorption near the edge was often only half the measured."}, "notes": ["The onsets share the error of HSE06's gap. In our tests on 25 oxides of early transition metals to which it gave 2 to 4 eV, HSE06 missed the measured gap, mostly an edge of absorption, by 0.4 eV on average, and was usually too wide.", "Coordinates of k are in the reciprocal axes of the conventional cell.", "The remaining notes are on the crystal's structure and ground state.", "r²SCAN puts Cu's and Ag's filled d levels too high, so such a compound's gap is typically 0.8 to 1.5 eV too narrow, and can close."], "structure": {"cell": {"a": 7.296, "b": 8.554, "c": 4.951, "beta": 103.48}, "sites": [["Ag", "2a", 0, 0, 0], ["Sc", "2a", 0, 0.6077, 0], ["V", "4c", 0.2082, 0.2661, 0.4141], ["O", "2b", 0, 0.1931, 0.5], ["O", "4c", 0.1252, 0.7846, 0.2859], ["O", "4c", 0.1613, 0.4393, 0.2528], ["O", "4c", 0.2239, 0.635, 0.8028]], "relaxed_in": "r²SCAN", "starting_structure": "a calculated one from the Open Quantum Materials Database"}, "values": {"refractive_index_at_long_wavelengths": 2.12, "electronic_permittivity": 4.5, "refractive_index_at_589_nm": 2.21, "refractive_index_at_589_nm_by_polarisation": {"at 20° from a": 2.11, "along b": 2.2, "at 34° from c": 2.31}, "birefringence_at_long_wavelengths": 0.17, "birefringence_at_589_nm": 0.202, "abbe_number": 16, "onset_of_direct_absorption_at_1_per_μm_eV": 3.54, "onset_above_band_gap_eV": 0.23, "onset_of_direct_absorption_at_10_per_μm_eV": 3.62, "direct_absorption_at_589_nm_per_μm": 0, "efficiency_of_an_ideal_solar_cell_0.5_μm_thick_by_direct_absorption_percent": 1.0}, "ground_state": {"method": "r²SCAN", "program": "dft", "energy_above_hull_meV_per_atom": 0, "magnetic_order": "none"}, "notes_on_the_results": {"notes": ["Every transition is moved up by 1.22 eV, which makes the least direct gap 3.53 eV, as in HSE06. The band gap in HSE06 is 3.31 eV, and without phonons nothing is absorbed between the two.", "The transition across r²SCAN's least direct gap, at a point near k = (0.5, 0, 0.04), is weak: its Kane energy 2|p|²/m is 0.06 eV, as a mean over polarisations. The first transition at that point whose mean Kane energy is 1 eV or more lies 2.74 eV higher. But absorption is strong just above that gap, so the transition across the least direct gap doesn't describe the edge.", "The polarisations' onsets lie close together: their spread, from where one reaches 1 per μm to where all do, is 0.05 eV.", "Up to 11 eV, the mean ε₂, smoothed, has 5 peaks, of which the lowest in energy and the most prominent are 1.9 at 3.7 eV, 3.0 at 4.5 eV, 5.6 at 6.4 eV and 5.3 at 8.4 eV."]}, "run_times": {"this_property": ["HSE06 single point with band energies (11 atoms, 75 k-points, bands at 8 k-points): 37 s on 16 vCPUs (AMD EPYC).", "r²SCAN single point with independent-particle optics, 2 runs (11 atoms, 120 k-points): 29 s (1 k-point for the optics, 32 empty bands) and 4.2 min (48 empty bands) on 4 vCPUs (AMD EPYC).", "Together these used 29 vCPU-minutes."]}}